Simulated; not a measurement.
{"material": "amorphous SiO₂/largely crystalline HfO₂ with an oxide layer of 75% Nb and 25% Ga", "family": "dipole layers between amorphous silica and largely crystalline hafnia", "design": {"dopant": "Ga", "codopant": "Nb", "share": 75}, "added_cations_1e14_per_cm2": {"Ga": 1.81, "Nb": 5.44}, "method": "Learned potentials made this structure. NEP89 quenched the two films, and PET-MAD relaxed them, and then, with every mass set to 25 u, melted the middle of the stack at 5000 K, held it at 3200 K for 4.5 ps, cooled it to 1400 K in 9 ps and then to 100 K, and relaxed it. r²SCAN at 500 eV (PAW, Γ point, dipole correction) then relaxed it for up to 12 steps, towards 0.12 eV/Å. Atoms tagged 0 stayed where the potentials put them, and those tagged 2 moved as one body. The undoped stacks' and crystalline oxides' values were calculated beforehand in the DFT code, with the same PAW files. A threshold shift is the vacuum step of a blank, which is the same stack with a layer of HfO₂, less this stack's.", "check_against_measurements": "This method missed its check: for six elements, differences between mean shifts were 0.32 V off, where 0.25 was allowed and predicting no change gives 0.44. That supports a large change's direction, and not its size. The other quantities are unchecked. No measured shift was compared for Ga. No measured shift was compared for Nb.", "limits": "There is no silicon channel, gate metal or fixed charge, and the layer was put at the interface by hand. The potentials have no explicit long-range electrostatics. PET-MAD's energies favour large dipoles more than r²SCAN's do, so it probably exaggerates differences between layers. The slab's free faces can set its gap. The melt's height is fixed by an assumed volume for each oxide, which the added thickness mostly repeats.", "note": "This is one small glass. Its step scatters from glass to glass by 0.6 to 1.2 V, depending on the layer, so only the mean of many is a prediction. A state's shares are as the DFT code divides it among the atoms, and another division would give other shares.", "zero_of_the_shifts": "The blank only adds HfO₂ to HfO₂, which should shift nothing, yet its vacuum step lies 0.26 ± 0.05 V from that of the stack with no layer, for an unknown cause. So the zero of these shifts is unsure by about that much, and those from the blank were mostly more negative than the measured ones. This layer's mean shift is negative from the blank and positive from the stack with no layer, so the calculation doesn't show which way it moves a threshold.", "threshold_shift_of_all_cells_V": {"mean": -0.053, "standard_error": 0.064, "cells": 125, "mean_from_the_stack_with_no_layer": 0.201}, "r2SCAN": {"vacuum_step_hafnia_less_silica_eV": -0.828, "slab_gap_eV": 2.989, "highest_filled_state_shares": {"Si": 0.0, "O": 0.95, "Hf": 0.05, "Nb": 0.0, "Ga": 0.0}, "lowest_empty_state_shares": {"Si": 0.03, "O": 0.31, "Hf": 0.0, "Nb": 0.66, "Ga": 0.0}, "threshold_shift_V": -0.951, "largest_force_left_eV_per_angstrom": 0.103, "dopants": {"Ga": {"effective_coordination_number": 3.93, "oxygen_bond_angstrom": 1.84, "share_of_its_oxygens_on_Si": 0.38, "share_of_its_oxygens_on_Hf": 0.38}, "Nb": {"effective_coordination_number": 4.49, "oxygen_bond_angstrom": 1.916, "share_of_its_oxygens_on_Si": 0.23, "share_of_its_oxygens_on_Hf": 0.58}}, "Si_O_Si_bridges": 43, "oxygens_on_one_Si": 10, "O_O_bonds": 0}, "structure_from_the_learned_potentials": {"cell_angstrom": [10.5, 10.5, 30.0], "elements": "Si O O Si O O O O O O O O O O Si O O O O Si O Si O Si O O O Si O O Si O Si Si O O O O O Si O O Si Si Si Si Si O O O O O O Si Si O O O Si Si Si Si O O O O O O Si Si O O O O O Hf O O Hf Hf O O O Hf Hf O Hf O Hf O O Hf O O O O O O O O O O Hf Hf O Hf O Hf Hf Hf O O Hf O O O O O O O O Hf O O O O O O Hf O O Hf O Hf Hf O Hf O Hf Hf Hf O O O O O O O O O Nb O Ga Nb Nb Nb O O O Nb O Ga Nb O O O O O O O", "tags": "01100000110010110111111101010010011001101110101111100110110000110000011012222112121222122211122222122121112111112111221112112121122211112221212211111111111111111111111111", "positions_angstrom": [[5.218, 5.362, 8.241], [8.14, 8.004, 16.629], [7.099, 2.777, 10.595], [4.324, 3.213, 6.352], [1.137, 1.319, 6.168], [6.629, 0.207, 6.37], [0.399, 10.289, 8.322], [4.559, 6.758, 7.682], [2.94, 4.846, 9.597], [4.209, 3.261, 11.264], [2.836, 3.386, 5.71], [2.194, 7.564, 6.898], [0.909, 8.728, 10.364], [7.838, 1.337, 8.487], [1.715, 3.804, 9.42], [8.901, 9.112, 9.728], [4.456, 1.588, 6.48], [9.34, 3.159, 9.363], [4.074, 7.523, 13.634], [1.384, 1.108, 13.541], [5.355, 5.305, 9.928], [4.235, 10.01, 9.718], [3.457, 0.769, 10.421], [9.115, 2.808, 13.573], [0.028, 6.51, 5.749], [1.354, 10.275, 12.602], [10.154, 7.907, 7.903], [8.749, 9.947, 11.102], [5.563, 3.87, 5.476], [4.366, 4.037, 7.774], [3.062, 2.076, 11.306], [4.326, 9.26, 6.529], [7.028, 4.199, 6.178], [9.543, 4.75, 9.291], [9.641, 9.156, 12.214], [3.38, 8.829, 8.894], [7.637, 2.713, 6.386], [4.885, 9.275, 11.03], [5.66, 1.913, 18.548], [1.472, 2.885, 6.446], [6.616, 7.967, 12.696], [3.335, 5.691, 12.022], [2.759, 6.743, 13.175], [0.607, 7.782, 6.579], [3.983, 4.818, 10.821], [0.201, 0.11, 6.7], [0.757, 8.922, 11.984], [9.201, 0.995, 10.791], [0.024, 2.039, 13.428], [6.179, 5.19, 12.54], [6.218, 1.585, 15.447], [1.792, 2.91, 8.038], [9.182, 0.542, 6.389], [6.046, 9.373, 12.186], [8.354, 1.991, 9.836], [9.522, 5.233, 7.799], [7.212, 10.124, 11.37], [1.743, 2.708, 10.599], [10.381, 8.952, 9.135], [7.81, 1.194, 6.886], [5.103, 0.162, 6.922], [3.623, 8.076, 7.468], [0.558, 4.9, 9.76], [2.668, 1.862, 12.861], [5.194, 0.178, 8.53], [0.514, 9.245, 5.865], [6.644, 5.122, 7.473], [0.252, 3.848, 5.973], [9.777, 5.136, 6.212], [6.972, 0.784, 14.293], [5.689, 7.009, 18.302], [8.309, 4.967, 5.49], [7.286, 4.345, 17.216], [5.403, 8.43, 22.7], [5.404, 5.711, 22.515], [1.906, 6.965, 24.097], [1.905, 5.712, 22.515], [3.748, 1.177, 17.066], [8.965, 5.948, 20.398], [5.401, 1.71, 24.088], [7.039, 7.04, 20.541], [3.651, 0.417, 24.453], [0.194, 1.699, 20.616], [7.152, 9.547, 22.986], [0.153, 4.302, 23.003], [1.9, 3.185, 22.706], [0.19, 8.46, 19.08], [7.15, 2.857, 24.523], [8.9, 1.71, 24.091], [8.903, 3.188, 22.71], [2.213, 4.156, 16.621], [5.321, 5.872, 20.385], [8.968, 3.734, 14.897], [7.152, 8.111, 24.519], [1.896, 0.461, 22.502], [8.907, 5.716, 22.521], [8.9, 0.463, 22.502], [1.905, 8.432, 22.699], [0.151, 9.704, 20.747], [0.151, 2.856, 24.524], [5.401, 0.459, 22.501], [5.028, 9.354, 18.965], [3.653, 4.3, 22.995], [1.973, 0.526, 20.349], [8.923, 7.344, 18.948], [7.124, 8.454, 19.048], [3.654, 8.113, 24.518], [1.982, 5.711, 20.364], [0.172, 3.119, 19.208], [3.556, 2.889, 18.249], [7.208, 4.536, 20.799], [3.684, 4.709, 20.995], [5.404, 6.963, 24.098], [2.002, 4.136, 19.091], [3.606, 7.033, 19.998], [0.337, 6.992, 20.501], [7.15, 0.415, 24.458], [3.656, 5.668, 24.47], [7.107, 9.744, 20.697], [6.898, 10.15, 17.446], [0.138, 4.497, 20.859], [3.654, 9.548, 22.982], [4.636, 3.821, 16.629], [1.697, 7.031, 18.194], [7.154, 5.668, 24.476], [3.636, 9.959, 20.986], [8.904, 8.434, 22.708], [8.8, 2.066, 18.925], [7.141, 3.238, 19.236], [5.403, 3.184, 22.704], [0.161, 5.669, 24.478], [1.9, 1.71, 24.09], [9.112, 4.592, 18.851], [5.283, 0.535, 20.336], [1.972, 0.111, 16.927], [8.921, 9.778, 18.81], [0.155, 9.55, 22.984], [0.148, 0.415, 24.459], [8.906, 6.967, 24.104], [8.831, 0.651, 20.378], [7.153, 4.302, 23.0], [3.629, 1.805, 20.054], [3.651, 2.857, 24.519], [0.158, 8.113, 24.517], [7.828, 1.84, 13.386], [8.394, 5.512, 10.178], [3.765, 6.408, 16.968], [0.124, 9.533, 16.993], [6.06, 6.04, 15.277], [8.175, 10.363, 14.96], [1.901, 5.855, 16.408], [5.868, 10.418, 13.446], [5.594, 0.892, 16.974], [9.206, 4.434, 16.657], [5.564, 5.332, 16.91], [8.665, 9.654, 16.654], [10.302, 3.116, 17.116], [10.396, 5.86, 16.449], [5.276, 4.443, 18.95], [7.386, 4.463, 11.396], [1.522, 7.65, 12.617], [5.715, 6.722, 13.621], [3.732, 8.041, 18.228], [2.128, 6.038, 14.516], [7.024, 1.762, 20.669], [3.227, 9.016, 16.72], [8.875, 3.931, 12.378], [1.59, 0.734, 15.084], [1.624, 1.609, 18.411], [2.077, 9.522, 18.907]]}, "structure_after_r2SCAN": {"cell_angstrom": [10.5, 10.5, 30.0], "elements": "Si O O Si O O O O O O O O O O Si O O O O Si O Si O Si O O O Si O O Si O Si Si O O O O O Si O O Si Si Si Si Si O O O O O O Si Si O O O Si Si Si Si O O O O O O Si Si O O O O O Hf O O Hf Hf O O O Hf Hf O Hf O Hf O O Hf O O O O O O O O O O Hf Hf O Hf O Hf Hf Hf O O Hf O O O O O O O O Hf O O O O O O Hf O O Hf O Hf Hf O Hf O Hf Hf Hf O O O O O O O O O Nb O Ga Nb Nb Nb O O O Nb O Ga Nb O O O O O O O", "tags": "01100000110010110111111101010010011001101110101111100110110000110000011012222112121222122211122222122121112111112111221112112121122211112221212211111111111111111111111111", "positions_angstrom": [[5.218, 5.362, 8.241], [8.13, 7.605, 16.408], [7.034, 2.733, 10.555], [4.324, 3.213, 6.352], [1.137, 1.319, 6.168], [6.629, 0.207, 6.37], [0.399, 10.289, 8.322], [4.559, 6.758, 7.682], [2.943, 4.806, 9.6], [4.201, 3.21, 11.264], [2.836, 3.386, 5.71], [2.194, 7.564, 6.898], [0.91, 8.629, 10.328], [7.838, 1.337, 8.487], [1.711, 3.778, 9.431], [8.905, 9.129, 9.716], [4.456, 1.588, 6.48], [9.308, 3.16, 9.382], [4.021, 7.403, 13.7], [1.38, 0.974, 13.481], [5.362, 5.265, 9.918], [4.239, 9.997, 9.711], [3.466, 0.739, 10.43], [9.071, 2.601, 13.472], [0.028, 6.51, 5.749], [1.42, 10.195, 12.472], [10.154, 7.907, 7.903], [8.75, 9.915, 11.116], [5.563, 3.87, 5.476], [4.366, 4.037, 7.774], [3.048, 2.034, 11.317], [4.326, 9.26, 6.529], [7.028, 4.199, 6.178], [9.54, 4.747, 9.295], [9.669, 9.108, 12.192], [3.38, 8.829, 8.894], [7.637, 2.713, 6.386], [4.888, 9.206, 10.982], [5.58, 1.5, 18.416], [1.472, 2.885, 6.446], [6.532, 7.781, 12.623], [3.362, 5.649, 11.994], [2.728, 6.63, 13.17], [0.607, 7.782, 6.579], [3.997, 4.761, 10.811], [0.201, 0.11, 6.7], [0.775, 8.833, 11.944], [9.149, 0.979, 10.81], [0.001, 1.865, 13.363], [6.145, 5.048, 12.512], [6.274, 1.332, 15.442], [1.792, 2.91, 8.038], [9.182, 0.542, 6.389], [6.018, 9.223, 12.161], [8.327, 1.979, 9.842], [9.522, 5.233, 7.799], [7.216, 9.988, 11.411], [1.736, 2.671, 10.599], [10.381, 8.952, 9.135], [7.81, 1.194, 6.886], [5.103, 0.162, 6.922], [3.623, 8.076, 7.468], [0.556, 4.873, 9.766], [2.648, 1.807, 12.869], [5.194, 0.178, 8.53], [0.514, 9.245, 5.865], [6.644, 5.122, 7.473], [0.252, 3.848, 5.973], [9.777, 5.136, 6.212], [6.973, 0.554, 14.243], [5.622, 6.601, 18.163], [8.309, 4.967, 5.49], [7.202, 3.972, 17.095], [5.325, 8.01, 22.532], [5.326, 5.291, 22.347], [1.828, 6.545, 23.929], [1.827, 5.292, 22.347], [3.703, 0.753, 16.921], [8.884, 5.549, 20.244], [5.323, 1.29, 23.921], [6.962, 6.638, 20.386], [3.573, -0.003, 24.285], [0.127, 1.285, 20.447], [7.074, 9.128, 22.818], [0.075, 3.882, 22.835], [1.822, 2.765, 22.539], [0.122, 8.033, 18.921], [7.071, 2.437, 24.355], [8.822, 1.29, 23.923], [8.824, 2.768, 22.542], [2.119, 3.76, 16.406], [5.243, 5.463, 20.232], [8.881, 3.506, 14.793], [7.074, 7.692, 24.351], [1.818, 0.041, 22.334], [8.829, 5.296, 22.354], [8.821, 0.043, 22.334], [1.827, 8.012, 22.531], [0.064, 9.288, 20.577], [0.072, 2.436, 24.356], [5.323, 0.039, 22.333], [4.966, 8.958, 18.802], [3.574, 3.88, 22.828], [1.906, 0.112, 20.19], [8.842, 6.935, 18.787], [7.057, 8.05, 18.884], [3.576, 7.693, 24.35], [1.904, 5.298, 20.201], [0.106, 2.705, 19.042], [3.48, 2.488, 18.082], [7.123, 4.129, 20.636], [3.602, 4.301, 20.822], [5.325, 6.544, 23.93], [1.93, 3.738, 18.904], [3.531, 6.637, 19.859], [0.251, 6.582, 20.345], [7.071, -0.005, 24.29], [3.578, 5.248, 24.302], [7.047, 9.335, 20.521], [6.842, 9.729, 17.288], [0.074, 4.08, 20.691], [3.576, 9.128, 22.814], [4.551, 3.418, 16.478], [1.628, 6.622, 18.079], [7.076, 5.248, 24.308], [3.562, 9.547, 20.818], [8.826, 8.014, 22.54], [8.726, 1.661, 18.78], [7.057, 2.809, 19.098], [5.325, 2.764, 22.536], [0.083, 5.249, 24.311], [1.821, 1.29, 23.922], [9.045, 4.196, 18.71], [5.204, 0.123, 20.182], [1.914, -0.289, 16.78], [8.864, 9.369, 18.623], [0.076, 9.13, 22.816], [0.07, -0.005, 24.291], [8.828, 6.547, 23.936], [8.77, 0.232, 20.212], [7.074, 3.882, 22.833], [3.548, 1.394, 19.892], [3.572, 2.438, 24.351], [0.08, 7.693, 24.35], [7.808, 1.601, 13.31], [8.407, 5.51, 10.194], [3.68, 5.963, 16.894], [0.086, 9.132, 16.83], [5.959, 5.745, 15.198], [8.153, 10.066, 14.83], [1.832, 5.471, 16.28], [5.81, 10.227, 13.438], [5.548, 0.484, 16.845], [9.136, 4.103, 16.574], [5.488, 4.923, 16.784], [8.623, 9.262, 16.494], [10.207, 2.736, 16.955], [10.351, 5.506, 16.391], [5.188, 4.025, 18.8], [7.369, 4.408, 11.352], [1.51, 7.563, 12.606], [5.642, 6.563, 13.606], [3.666, 7.634, 18.092], [2.06, 5.806, 14.409], [6.953, 1.35, 20.522], [3.146, 8.58, 16.576], [8.833, 3.745, 12.298], [1.542, 0.474, 14.991], [1.553, 1.205, 18.244], [2.006, 9.116, 18.755]]}, "run_times": ["melt and quench of 2 cells with the learned potential PET-MAD, 64 runs (170 atoms): 2,083 to 6,668 s each on 4 vCPUs (AMD EPYC, Intel Xeon).", "r²SCAN relaxation, 128 runs (170 atoms): 102 to 1,479 s each on 16 vCPUs (AMD EPYC, Intel Xeon).", "HSE06 single point, 4 runs (170 atoms): 487 to 857 s each on 16 vCPUs (AMD EPYC, Intel Xeon)."]}